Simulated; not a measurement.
{"material": "amorphous In₅₂Ga₂₃Sn₁₉Zn₆ oxide", "family": "amorphous oxide semiconductors", "design": {"base": "In", "second": "Sn", "second_percent": 19, "third": "Zn", "third_percent": 6, "fourth": "Ga", "fourth_percent": 23}, "nominal_atomic_percent": {"Ga": 8.97, "In": 20.27, "O": 61.01, "Sn": 7.41, "Zn": 2.34}, "method": "One cell of this glass, which learned potentials quenched from the melt and DFT then relaxed. One cell's values scatter about the glass's. Springs kept the hot anions from pairing. So fast a quench leaves more disorder than a real glass has, and the composition may really crystallise or unmix. VASP then calculated the cells in r²SCAN+rVV10 at one k-point, without spin. A cell counts as relaxed if no force is over 0.15 eV/Å. A learned potential proposes how the ions follow a strain or a field, and directions in which it slides are pinned. That can leave one cell's modulus a fifth too high. The moduli are Voigt's averages, an upper bound. Neighbours are counted within 1.32 times the cation's usual distance to its three nearest anions, and their means are over the cations. The mean bond length averages each kind of bond's median. The formation energy is from the elements' crystals and molecules, whose runs had their own cutoff and k-meshes, with no correction. The electrons' responses are plain r²SCAN's. ε∞ is from our DFT code, by perturbation theory on a 3×3×3 mesh, with the cells as VASP had relaxed them. The ions' part of κ is VASP's, with Born charges from a finite field at one k-point. The spectrum is VASP's, of independent electrons on a 3×3×3 mesh, with the empty bands raised by HSE06's shift. Tauc's line is fitted where α is 30,000 to 200,000 per cm, and no gap is given where it ends well below the cells' lowest transitions. The index is at 633 nm, from our DFT code's ε∞, with that spectrum's dispersion.", "check_against_measurements": {"summary": "Against measurements on dense films and bulk glasses of oxides and oxynitrides, this method's mean error, and its root-mean-square error in a change, were: density 1% low and 5% (45 cases); Young's modulus 18% low and 21% (29 cases); index 1% high and 3% (34 cases); dielectric constant κ 3% low and 37% (76 cases); Tauc gap 13% low and 23% (31 cases, and 1 with no value). Over amorphous materials of all sorts, they were 1% high and 2% for 50 bond lengths, and 1% high and 13% for 53 coordination numbers. No formation energy or thermal conductivity was compared. Those cases had ε∞ from VASP's finite field at one k-point, so the index and κ with our DFT code's ε∞ haven't been compared with measurements.", "properties": {"density": {"bar": "met", "least_change_taken_as_resolved": "12%"}, "Young's modulus": {"bar": "missed, with an error in a change of 21% (23% among films), against a bar of 11% and 64% for predicting no change", "least_change_taken_as_resolved": "26%"}, "refractive index": {"bar": "missed, with an error in a change of 4.1% among films, against a bar of 3.5% and 19% for predicting no change", "least_change_taken_as_resolved": "7%"}, "dielectric constant κ": {"bar": "missed, with an error in a change of 37% (45% among films), against a bar of 15% and 90% for predicting no change", "least_change_taken_as_resolved": "57%"}, "mean bond length": {"bar": "missed, with an error in a change of 2.7% among films, against a bar of 2% and 22% for predicting no change", "least_change_taken_as_resolved": "4%"}, "mean coordination number": {"bar": "missed, with an error in a change of 13% (15% among films), against a bar of 10% and 69% for predicting no change", "least_change_taken_as_resolved": "17%"}}}, "atoms_in_the_cell": {"Ga": 9, "In": 21, "O": 63, "Sn": 8, "Zn": 2}, "density_g_per_cm3": 6.392, "youngs_modulus_gpa": 104.658, "mean_coordination": 5.4, "mean_bond_length_angstrom": 2.083, "formation_energy_ev_per_atom": -1.813, "static_dielectric_constant": 14.63, "refractive_index": 2.109, "bulk_modulus_gpa": 96.512, "shear_modulus_gpa": 39.665, "electronic_dielectric_constant": 4.215, "hse06_gap_between_levels_at_gamma_ev": 2.326, "failures": [], "structure_from_the_learned_potential": {"cubic_cell_side_angstrom": 11.048, "positions_angstrom": {"Ga": [[6.848, 8.988, 0.27], [9.368, 7.009, 10.714], [0.041, 9.454, 10.35], [8.036, 8.65, 5.758], [6.368, 4.376, 9.467], [6.853, 0.457, 4.437], [0.4, 1.258, 10.329], [9.558, 5.389, 2.286], [1.947, 1.429, 5.064]], "In": [[6.263, 4.522, 1.57], [4.868, 10.035, 6.59], [0.427, 7.872, 4.801], [7.908, 2.661, 7.025], [8.748, 2.568, 3.162], [0.371, 10.697, 2.259], [3.255, 10.182, 3.504], [4.695, 2.327, 5.806], [1.333, 4.756, 5.407], [1.912, 7.578, 8.271], [9.874, 0.097, 5.315], [8.927, 8.313, 2.692], [6.834, 5.615, 6.151], [5.76, 7.668, 8.501], [1.677, 10.481, 7.517], [5.602, 0.859, 1.702], [1.312, 7.313, 1.815], [8.766, 0.509, 0.746], [3.881, 2.875, 10.783], [3.308, 10.009, 10.795], [8.436, 10.062, 8.673]], "O": [[10.603, 6.853, 2.984], [2.639, 3.805, 9.274], [10.352, 1.139, 3.529], [8.316, 8.555, 10.201], [10.453, 3.866, 2.988], [10.416, 5.018, 0.531], [7.783, 1.004, 8.419], [1.487, 1.077, 8.889], [5.098, 2.81, 1.491], [11.004, 7.816, 0.11], [3.129, 10.878, 5.517], [4.829, 4.863, 10.764], [4.357, 0.752, 10.461], [1.291, 10.521, 0.199], [5.194, 6.312, 1.936], [5.195, 1.152, 4.118], [6.252, 3.547, 6.097], [1.931, 0.851, 3.165], [3.568, 6.802, 9.244], [8.678, 4.616, 6.447], [4.283, 8.466, 4.056], [5.291, 6.132, 4.778], [8.011, 3.573, 8.854], [2.037, 6.448, 4.122], [0.415, 9.06, 8.59], [10.852, 3.089, 9.815], [9.093, 9.838, 6.784], [10.905, 1.438, 1.072], [2.897, 5.596, 6.624], [9.952, 10.983, 10.026], [8.418, 2.531, 0.842], [5.756, 5.524, 8.133], [1.916, 3.037, 0.707], [2.213, 5.735, 0.735], [0.783, 5.845, 8.878], [7.443, 7.466, 7.06], [0.246, 3.74, 6.943], [1.373, 9.073, 3.151], [6.229, 9.809, 8.498], [9.744, 9.149, 4.493], [1.766, 3.158, 4.134], [10.952, 6.319, 6.073], [4.624, 8.032, 6.793], [4.22, 10.442, 1.726], [7.387, 4.902, 10.936], [1.936, 8.362, 6.258], [3.166, 9.575, 8.686], [5.468, 2.766, 9.322], [7.699, 7.416, 4.287], [2.767, 2.534, 6.356], [5.506, 8.0, 10.58], [0.635, 0.597, 6.111], [8.563, 6.743, 1.329], [9.211, 5.821, 9.296], [6.855, 8.856, 2.118], [7.905, 4.491, 2.906], [6.859, 10.901, 0.022], [5.165, 0.896, 7.241], [9.667, 9.87, 1.537], [6.651, 9.891, 5.253], [7.508, 0.793, 2.701], [8.226, 1.511, 5.24], [2.969, 8.219, 0.81]], "Sn": [[0.903, 2.624, 2.42], [4.039, 6.647, 0.193], [9.071, 3.865, 10.502], [5.9, 7.519, 3.36], [1.151, 4.608, 10.49], [3.523, 7.076, 5.401], [10.196, 5.313, 7.608], [5.897, 0.781, 9.125]], "Zn": [[1.561, 2.734, 7.923], [3.766, 5.084, 8.278]]}}, "structure_relaxed_by_dft": {"cubic_cell_side_angstrom": 11.002, "positions_angstrom": {"Ga": [[6.747, 8.981, 0.295], [9.254, 6.991, 10.69], [0.159, 9.343, 10.295], [8.033, 8.622, 5.756], [6.36, 4.415, 9.373], [6.804, 0.421, 4.414], [0.42, 1.181, 10.287], [9.492, 5.331, 2.305], [1.952, 1.42, 5.057]], "In": [[6.215, 4.555, 1.591], [4.857, 10.048, 6.651], [0.41, 7.809, 4.807], [7.757, 2.604, 6.974], [8.695, 2.54, 3.212], [0.405, 10.606, 2.24], [3.289, 10.172, 3.47], [4.653, 2.348, 5.704], [1.376, 4.674, 5.436], [1.632, 7.192, 7.978], [9.854, 0.092, 5.321], [8.861, 8.247, 2.715], [6.812, 5.632, 6.029], [5.797, 7.679, 8.44], [1.793, 10.387, 7.465], [5.586, 0.896, 1.675], [1.275, 7.272, 1.825], [8.743, 0.466, 0.775], [3.871, 2.904, 10.727], [3.402, 9.964, 10.678], [8.424, 10.071, 8.695]], "O": [[10.534, 6.793, 3.025], [2.594, 3.771, 9.249], [10.344, 1.133, 3.546], [8.197, 8.509, 10.181], [10.407, 3.83, 3.034], [10.327, 4.93, 0.56], [7.813, 1.086, 8.55], [1.474, 1.031, 8.82], [5.068, 2.853, 1.477], [10.918, 7.75, 0.144], [3.199, 10.911, 5.492], [4.762, 4.913, 10.612], [4.4, 0.825, 10.478], [1.365, 10.479, 0.174], [5.149, 6.344, 1.85], [5.163, 1.151, 4.018], [6.201, 3.586, 5.98], [1.943, 0.818, 3.141], [3.369, 6.871, 9.161], [8.628, 4.592, 6.268], [4.211, 8.412, 3.984], [5.202, 6.069, 4.703], [8.06, 3.675, 8.699], [1.991, 6.358, 4.177], [0.647, 8.959, 8.573], [10.781, 2.992, 9.788], [9.07, 9.846, 6.807], [10.849, 1.384, 1.078], [2.836, 5.64, 6.686], [9.965, 10.834, 10.014], [8.369, 2.486, 0.852], [5.724, 5.56, 8.055], [1.906, 2.986, 0.743], [2.169, 5.692, 0.763], [0.616, 5.634, 8.918], [7.493, 7.412, 7.05], [0.179, 3.697, 6.868], [1.373, 9.002, 3.178], [6.284, 9.813, 8.444], [9.662, 9.067, 4.532], [1.807, 3.128, 4.101], [0.016, 6.454, 6.38], [4.705, 8.009, 6.704], [4.269, 10.359, 1.685], [7.334, 4.827, 10.899], [1.981, 8.394, 6.178], [3.547, 9.981, 8.506], [5.458, 2.803, 9.214], [7.622, 7.317, 4.293], [2.75, 2.597, 6.351], [5.352, 8.092, 10.489], [0.673, 0.546, 6.095], [8.474, 6.682, 1.36], [9.068, 5.861, 9.264], [6.815, 8.837, 2.139], [7.842, 4.45, 2.929], [6.834, 10.874, 0.033], [5.477, 0.994, 7.054], [9.63, 9.799, 1.602], [6.617, 9.802, 5.211], [7.499, 0.774, 2.693], [8.183, 1.483, 5.221], [2.874, 8.223, 0.779]], "Sn": [[0.869, 2.568, 2.439], [3.928, 6.664, 0.124], [9.005, 3.782, 10.462], [5.843, 7.491, 3.33], [1.105, 4.51, 10.514], [3.515, 7.073, 5.388], [9.998, 5.206, 7.599], [5.869, 0.809, 9.066]], "Zn": [[1.489, 2.712, 7.909], [3.769, 5.088, 8.335]]}}, "run_times": ["r²SCAN response to a field in our DFT code, 4 runs (100 to 103 atoms): 28 to 44 s each on one H100."]}